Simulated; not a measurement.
{"series": "Cr on Ga's site in different crystals, at a charge of 0, as a scatterer of heat", "what_changes": "the host, in order of its own conductivity", "about": "These values are gathered from the members' own records, and the series may have further members that aren't given here. A pair of members is compared in the methods that have both. The methods disagree on it if two put it in opposite orders, each by more than any stated margin, and it's otherwise too close to tell if one is within that margin. Signs are counted likewise. A percentage is null where the mean size is within the margin. Agreement between methods doesn't show that they're right.", "quantities": [{"quantity": "the thermal resistivity that 1e20 defects per cm³ add at 300 K, in m K/kW", "methods_and_checks": ["Each value is from VASP's force constants in that method, our T-matrix for one defect, and phono3py's Boltzmann equation, with our own sum over the three lowest branches. HSE06 and PBEsol take part of their force constants from r²SCAN, so the three aren't independent. Scattering by free carriers is left out, and for dopants that give them the measured added resistivity is typically four times r²SCAN's. For other impurities r²SCAN's is typically off by a factor of 1.6, either way. Both missed our pass mark of 1.5. Defects nearly always lower the conductivity, so the tally of signs says little here."], "members": [{"member": "α-Ga2O3", "r²SCAN": 1.22, "HSE06": 1.32, "PBEsol": 1.38}, {"member": "β-Ga2O3", "note": "It's at 4i (0.3412, 0, 0.1853).", "r²SCAN": 1.31, "HSE06": 1.41, "PBEsol": 1.52}, {"member": "GaAs", "note": "It's rough in r²SCAN and PBEsol, for a reason that its own record gives.", "r²SCAN": 32.4, "PBEsol": 35.7}, {"member": "GaN", "note": "It's rough in HSE06 and PBEsol, for a reason that its own record gives.", "r²SCAN": 3.78, "HSE06": 3.43, "PBEsol": 5.42}], "agreement": {"all methods": {"on_each_member's_sign": {"agree": 4, "disagree": 0}, "on_each_pair's_order": {"agree": 6, "disagree": 0}}, "PBEsol against r²SCAN": {"on_each_member's_sign": {"agree": 4, "disagree": 0}, "on_each_pair's_order": {"agree": 6, "disagree": 0}, "mean_difference": 1.33, "mean_absolute_difference_as_percent_of_the_mean_size": 13.7, "mean_absolute_difference_in_changes_between_members_as_percent_of_their_mean_size": 11.3}, "HSE06 against r²SCAN": {"on_each_member's_sign": {"agree": 3, "disagree": 0}, "on_each_pair's_order": {"agree": 3, "disagree": 0}, "mean_difference": -0.05, "mean_absolute_difference_as_percent_of_the_mean_size": 8.7, "mean_absolute_difference_in_changes_between_members_as_percent_of_their_mean_size": 17.6}}}, {"quantity": "the fall in the conductivity, as a mean over directions, at 300 K with 1e20 defects per cm³, in per cent", "methods_and_checks": ["Each value is from VASP's force constants in that method, our T-matrix for one defect, and phono3py's Boltzmann equation, with our own sum over the three lowest branches. HSE06 and PBEsol take part of their force constants from r²SCAN, so the three aren't independent. Scattering by free carriers is left out, and for dopants that give them the measured added resistivity is typically four times r²SCAN's. For other impurities r²SCAN's is typically off by a factor of 1.6, either way. Both missed our pass mark of 1.5. Defects nearly always lower the conductivity, so the tally of signs says little here."], "members": [{"member": "α-Ga2O3", "r²SCAN": 1.9, "HSE06": 1.9, "PBEsol": 2.0}, {"member": "β-Ga2O3", "note": "It's at 4i (0.3412, 0, 0.1853).", "r²SCAN": 2.4, "HSE06": 2.3, "PBEsol": 2.6}, {"member": "GaAs", "note": "It's rough in r²SCAN and PBEsol, for a reason that its own record gives.", "r²SCAN": 58.3, "PBEsol": 56.9}, {"member": "GaN", "note": "It's rough in HSE06 and PBEsol, for a reason that its own record gives.", "r²SCAN": 47.2, "HSE06": 44.6, "PBEsol": 54.5}], "agreement": {"margin": 1.0, "all methods": {"on_each_member's_sign": {"agree": 4, "disagree": 0}, "on_each_pair's_order": {"agree": 5, "disagree": 0, "too_close_to_tell": 1}}, "PBEsol against r²SCAN": {"on_each_member's_sign": {"agree": 4, "disagree": 0}, "on_each_pair's_order": {"agree": 5, "disagree": 0, "too_close_to_tell": 1}, "mean_difference": 1.55, "mean_absolute_difference_as_percent_of_the_mean_size": 8.2, "mean_absolute_difference_in_changes_between_members_as_percent_of_their_mean_size": 12.2}, "HSE06 against r²SCAN": {"on_each_member's_sign": {"agree": 3, "disagree": 0}, "on_each_pair's_order": {"agree": 2, "disagree": 0, "too_close_to_tell": 1}, "mean_difference": -0.9, "mean_absolute_difference_as_percent_of_the_mean_size": 5.2, "mean_absolute_difference_in_changes_between_members_as_percent_of_their_mean_size": 5.7}}}, {"quantity": "the guest's mean stiffness against being moved alone, as a change in per cent from that of the atom that it replaces", "methods_and_checks": ["Each value is from VASP's force constants in that method, our T-matrix for one defect, and phono3py's Boltzmann equation, with our own sum over the three lowest branches. HSE06 and PBEsol take part of their force constants from r²SCAN, so the three aren't independent. Scattering by free carriers is left out, and for dopants that give them the measured added resistivity is typically four times r²SCAN's. For other impurities r²SCAN's is typically off by a factor of 1.6, either way. Both missed our pass mark of 1.5."], "members": [{"member": "α-Ga2O3", "r²SCAN": 35.0, "HSE06": 40.0, "PBEsol": 39.0}, {"member": "β-Ga2O3", "note": "It's at 4i (0.3412, 0, 0.1853).", "r²SCAN": 38.0, "HSE06": 44.0, "PBEsol": 44.0}, {"member": "GaAs", "note": "It's rough in r²SCAN and PBEsol, for a reason that its own record gives.", "r²SCAN": 4.0, "PBEsol": 13.0}, {"member": "GaN", "note": "It's rough in HSE06 and PBEsol, for a reason that its own record gives.", "r²SCAN": -6.0, "HSE06": -5.0, "PBEsol": -10.0}], "agreement": {"margin": 2.0, "all methods": {"on_each_member's_sign": {"agree": 4, "disagree": 0}, "on_each_pair's_order": {"agree": 6, "disagree": 0}}, "PBEsol against r²SCAN": {"on_each_member's_sign": {"agree": 4, "disagree": 0}, "on_each_pair's_order": {"agree": 6, "disagree": 0}, "mean_difference": 3.75, "mean_absolute_difference_as_percent_of_the_mean_size": 27.7, "mean_absolute_difference_in_changes_between_members_as_percent_of_their_mean_size": 25.2}, "HSE06 against r²SCAN": {"on_each_member's_sign": {"agree": 3, "disagree": 0}, "on_each_pair's_order": {"agree": 3, "disagree": 0}, "mean_difference": 4.0, "mean_absolute_difference_as_percent_of_the_mean_size": 15.2, "mean_absolute_difference_in_changes_between_members_as_percent_of_their_mean_size": 11.4}}}]}